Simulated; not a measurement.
{"formula": "MoPdAu", "space_group": "I4mm", "property": "Mössbauer parameters", "of": {"nucleus": "197Au"}, "method": {"name": "r²SCAN", "program": "dft", "known_error": "Those of linear gold(I) were 11 to 38% too small, and those of square-planar gold(III) up to 1.9 mm/s off, most of all where the measured one is near zero."}, "notes": ["Spin–orbit coupling is left out, which can move the gradients at and beside Au. In our tests it moved some heavy elements' by next to nothing, and Bi's in Bi₂Se₃ by over half."], "values": {"sites": {"Au": {"isomer_shift_mm_per_s": null, "quadrupole_splitting_mm_per_s": -0.04, "Vzz_1e21_V_per_m2": -0.36, "asymmetry": 0, "Vzz_axis": "along c"}}}, "structure": {"cell": {"a": 2.789, "c": 12.161}, "sites": [["Mo", "2a", 0, 0, 0], ["Pd", "2a", 0, 0, 0.3464], ["Au", "2a", 0, 0, 0.6703]], "relaxed_in": "r²SCAN", "starting_structure": "a calculated one from the Alexandria database"}, "ground_state": {"method": "r²SCAN", "program": "dft", "energy_above_hull_meV_per_atom": 113, "magnetic_order": "none"}, "notes_on_the_results": {"notes": ["The parameters are for atoms at rest. Velocities are for the γ ray of 77.3 keV. The splitting has the sign of eQVzz, for the ground level's tabulated quadrupole moment Q of +547 mb (Stone, IAEA, INDC(NDS)-0833, 2021).", "At Au the isomer shift comes out as +2.20 mm/s.", "At Au, a coarser mesh of k-points changes the quadrupole splitting by 0.01 mm/s.", "By Löwdin's projections in the DFT code, Au's d orbitals hold 9.62 electrons, and dxy + dx²−y² − (dxz + dyz)/2 − dz² is +0.03, with z along the axis of Vzz. These counts move charge from anions to cations, so they compare only between sites with like neighbours, and to about 0.03 electron. A positive imbalance makes Vzz more positive, but uneven p orbitals, which aren't counted, often outweigh it.", "The isomer shift is against a source in Pt, from the density at the nucleus by a straight line that is fitted to the measured shifts of 12 sites. It misses those by nearly a fifth of their range, so the shift isn't given as a value."]}, "run_times": {"this_property": ["r²SCAN single point with electric field gradients (3 atoms, 21,600 k-points): 65 s on 4 vCPUs (Intel Xeon).", "r²SCAN single point with electric field gradients on a coarser k-mesh as a check (3 atoms, 8,575 k-points): 45 s on 4 vCPUs (Intel Xeon).", "r²SCAN single point (3 atoms, 4,608 k-points): 22 s on 4 vCPUs (Intel Xeon).", "Together these used 8.8 vCPU-minutes."]}}